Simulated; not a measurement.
{"formula": "CrPd14Te", "space_group": "P4/mmm", "property": "orbital make-up of the electronic states", "method": {"name": "r²SCAN, with Löwdin's projections of the states", "program": "our DFT code", "known_error": "In our tests on 61 crystals, our DFT code and VASP agreed within 0.05 eV on a centre and 1 point on a share nine times in ten, but another choice of orbitals often changes a share by 10 to 60% of itself, and typically moves a centre by 0.1 eV, or by 0.3 for an early metal's d and 0.7 for a metal's p."}, "notes": ["Our DFT code projects the states on free atoms' orbitals, made orthogonal by Löwdin's method, and our own script averages over energy, so counts and shares are approximate.", "A shell's centre is the mean energy of the middle 80% of its filled states, over all its element's atoms, and its marks are the means around their 10% and 90% points. Its count includes its share of the bonds, so a formally empty shell has one too.", "Energies are from the Fermi level, and states are counted down to −12 eV, or −17 for Cr 3d, Te 5s and Te 5p. A shell may have gaps between its marks, so its centre is a mean and needn't be a level. Weight in a distant band can pull a mark far out, and the centre too.", "Densities of states are of both spins, and are converged to about 5%, except beside narrow peaks and in dips. Those at the Fermi level are averaged over about 0.1 eV, so beside a steep edge they take in its tail.", "The rest of the states lies in shells that aren't named, such as most elements' outer s, or in no orbital, as between the atoms. Most metals' empty p shells aren't projected on, so their neighbours' counts and shares take in part of that weight.", "These states are calculated without spin–orbit coupling, which would split Te 5p.", "The remaining notes are on the crystal's structure and ground state.", "r²SCAN can give a metal moments that are too large, or that the real one lacks, and can choose the wrong order."], "caution": "The crystal's structure or ground state is in some doubt; see the notes after the results.", "values": {"filled_shells": {"Cr 3d": {"electrons_per_atom": 4.8, "centre_eV": -1.78, "lower_mark_eV": -4.2, "upper_mark_eV": -0.3}, "Pd 4d": {"electrons_per_atom": 9.3, "centre_eV": -2.57, "lower_mark_eV": -4.5, "upper_mark_eV": -0.6}, "Te 5s": {"electrons_per_atom": 1.7, "centre_eV": -12.7, "lower_mark_eV": -13.5, "upper_mark_eV": -3.6}, "Te 5p": {"electrons_per_atom": 3.7, "centre_eV": -5.76, "lower_mark_eV": -6.9, "upper_mark_eV": -1.8}}, "states_at_the_fermi_level_per_eV_per_atom": 1.15, "mean_states_per_eV_per_atom_in_ranges_from_the_fermi_level": {"−1.5 to 0 eV": 1.65, "−0.3 to 0 eV": 1.58, "0 to 0.3 eV": 0.84, "0 to 1.5 eV": 0.42}, "shares_at_the_fermi_level_percent": {"Pd 4d": 83, "Cr 3d": 9, "Te 5p": 2, "Te 5s": 1, "the rest": 6}, "states_at_the_fermi_level_per_eV_per_atom_of_its_element": {"Cr 3d": 1.66, "Pd 4d": 1.09, "Te 5s": 0.11, "Te 5p": 0.34}}, "structure": {"cell": {"a": 5.608, "c": 7.757}, "sites": [["Cr", "1a", 0, 0, 0], ["Pd", "1b", 0, 0, 0.5], ["Pd", "1d", 0.5, 0.5, 0.5], ["Pd", "2e", 0, 0.5, 0.5], ["Pd", "2f", 0, 0.5, 0], ["Pd", "8r", 0.2475, 0.2475, 0.249], ["Te", "1c", 0.5, 0.5, 0]], "relaxed_in": "r²SCAN", "starting_structure": "a calculated one from the Alexandria database"}, "ground_state": {"method": "r²SCAN", "program": "our DFT code", "energy_above_hull_meV_per_atom": 25, "magnetic_order": "ferromagnetic", "kind_of_order_is_decided_in_this_method": false}, "notes_on_the_results": {"notes": ["Within 1.5 eV of the Fermi level the density of states, per eV and atom and averaged over about 0.1 eV, is highest (2.01) at the lower end of that range. Within 1.5 eV of the Fermi level it is lowest (0.24) at +1.10 eV.", "The remaining notes are on the crystal's structure and ground state.", "The magnetic order is undecided, since the lowest states are too close to rank with confidence."]}, "run_times": {"this_property": ["Our DFT code, r²SCAN single point with density of states, 2 runs (16 atoms, 1,296-point k-mesh for the density of states, spin-polarised): 2.4 min (245 k-points) and 2.8 min (700 k-points) on 16 vCPUs (Intel Xeon)."]}}